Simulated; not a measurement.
{"formula": "CaBi3O6", "space_group": "R-3", "property": "surface energy and work function", "of": {"face": "(1 2 -3 2)", "termination": "Bi, with Bi at 0.24 Å and O at 0.43 Å beneath it as cut"}, "method": {"name": "r²SCAN on a slab", "program": "dft", "known_error": "In our r²SCAN tests, work functions were 0.2 eV too low on average and up to 0.7 (37 faces of 16 crystals), and five elements' mean surface energies within 21% of measurement; compounds' are untested."}, "notes": ["The surface stress is rough: in our test on one face of a metal, it went from 0.8 to 1.9 N/m with the mesh and the thickness.", "The slab is bare and stoichiometric. A learned potential (PET-OMat) chose its cut and starting positions, from which r²SCAN relaxed it, with its middle held. A reconstruction may have been missed, and no other thickness was tried.", "The values leave out spin–orbit coupling."], "caution": "Some of these results are doubtful; see the notes after them.", "structure": {"cell": {"a": 9.705, "c": 11.803}, "sites": [["Ca", "3a", 0, 0, 0], ["Ca", "3b", 0, 0, 0.5], ["Bi", "18f", 0.0282, 0.2637, 0.2153], ["O", "18f", -0.0282, 0.2011, 0.4008], ["O", "18f", 0.0395, 0.1889, 0.8619]], "relaxed_in": "r²SCAN", "starting_structure": "a calculated one from the Alexandria database", "slab": {"atoms": 80, "thickness_A": 11.2, "surface_cell": {"a": 9.66, "b": 11.88, "gamma": 90.2}}}, "values": {"surface_energy_J_per_m2": 0.43, "work_function_eV": null, "tensile_surface_stress_averaged_over_directions_N_per_m": -0.1, "outer_atoms_move_out_from_slab_middle_A": {"Bi": -0.11}}, "ground_state": {"method": "r²SCAN", "program": "dft", "energy_above_hull_meV_per_atom": 93, "magnetic_order": "none"}, "notes_on_the_results": {"notes": ["The crystal has next to no gap, but the slab has one of 0.55 eV, and its Fermi level is taken at the middle of that. So its levels are unreliable, and aren't given as values.", "By its gap, even the slab's middle seems to have lost the crystal's carriers. So the surface energy and stress may depend on the slab's thickness, and needn't be a thick crystal's.", "Relaxing forms new Bi–O bonds of 2.09 Å in place of severed ones.", "Relaxed in a learned potential, the crystal itself gains a little by distorting, which may have lowered this surface energy by up to 0.04 J/m².", "The cut breaks 8.7 Bi–O (2.19 to 2.49 Å) and 3.5 Ca–O (2.34 to 2.41 Å) bonds per nm², besides 3.5 Bi–O (2.88 Å) contacts, for the two new faces together.", "The remaining notes are on the crystal's structure and ground state.", "By the formula's charges, its Bi has a partly filled s shell, so in the real crystal those ions may split into two valences and open a gap. In our tests BaBiO₃, SrBiO₃ and BiO₂ were metals with one Bi site, but had gaps in lower forms with two."]}, "run_times": {"this_property": ["The learned potential PET-OMat, first guess at the structure, which DFT may not use (20 atoms): 11 s on 4 vCPUs (AMD EPYC).", "The learned potential PET-OMat, screening and relaxations of candidate slabs, 4 runs (at most 112 atoms): from 89 s (1 face) to 8.0 min (13 faces) on 16 vCPUs, summing to 13 min.", "r²SCAN relaxation in a fixed cell, 5 runs (80 atoms, 16 k-points, cell with vacuum): from 3.5 min (9 steps) to 10 min (18 steps) on 16 vCPUs (AMD EPYC), summing to 30 min.", "r²SCAN single point, 8 runs: from 57 s (20 atoms, 720 k-points) to 3.8 min (80 atoms, 30 k-points, cell with vacuum) on 16 vCPUs (AMD EPYC), summing to 17 min.", "r²SCAN single point with band energies, 3 runs (80 atoms, 30 k-points, bands at 14 k-points, cell with vacuum): 3.1 to 4.5 min each on 16 vCPUs (AMD EPYC), summing to 11 min.", "Together these used 19 vCPU-hours.", "These runs were for 5 cuts of its faces together."]}}